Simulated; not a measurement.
{"formula": "HfGeO4", "space_group": "I4_1/a", "property": "point defect", "of": {"defect": "interstitial O"}, "method": {"name": "r²SCAN supercell at one k-point, searched from several starting structures in PBEsol, relaxed in VASP, given its energies by single points in our DFT code, corrected for its size, and set against HSE06's band edges, with VASP's changes of energy in a larger supercell of 192 atoms", "program": "VASP 6.6.1 for the supercells' structures, with our DFT code for their energies, our DFT code for the band edges and the permittivity, and pydefect 0.10.1 for the correction", "known_error": "This sort of defect wasn't checked systematically, but donors' levels deeper than 0.1 eV were 0.4 eV from measured ones on average, and anion vacancies' 0.6 eV; formation energies were 0.5 eV off for Schottky and Frenkel pairs, nearly all in halides, and a like calculation of neutral oxygen vacancies was 0.8 eV off; those tests had no larger supercell. All those tests but the oxygen vacancies' had VASP's energies for the supercells, and not our DFT code's. The cells weren't relaxed again in our DFT code, which would usually change the energies only slightly. A capture's relaxation and emission peak are more sensitive to that."}, "notes": ["Charges from +2 to −2 were calculated, in a supercell of 96 atoms whose images lie 9.7 Å apart. There, at one mean-value k-point, away from Γ, VASP relaxed 22 defect structures with PBEsol, and then, with r²SCAN, the best at each charge that the defect held. A relaxation stops, often at its first step in the second functional, once it is predicted to gain under 4 meV more in the first or 8 meV in the second, and that gain is counted. One that runs out of steps may have up to 50 meV left. The size correction (after Kumagai and Oba) uses a static permittivity of 13.9 to 17.3 by axis.", "The remaining notes are on the crystal's structure and ground state.", "The gap in r²SCAN is typically 20 to 30% too narrow, by our tests."], "caution": "Some of these results are doubtful; see the notes after them.", "structure": {"origin_choice": 2, "cell": {"a": 4.854, "c": 10.52}, "sites": [["Hf", "4a", 0, 0.25, 0.125], ["Ge", "4b", 0, 0.25, 0.625], ["O", "16f", 0.1725, 0.0183, 0.2933]], "relaxed_in": "r²SCAN", "starting_structure": "a measured one from the Crystallography Open Database"}, "values": {"host_band_gap_eV": 6.21, "stable_charges": [2, 1, 0, -2], "transition_levels": [{"charges": "+2/+1", "above_valence_band_eV": 0.62, "below_conduction_band_eV": 5.59}, {"charges": "+1/0", "above_valence_band_eV": 1.1, "below_conduction_band_eV": 5.11}, {"charges": "0/-2", "above_valence_band_eV": 2.96, "below_conduction_band_eV": 3.25}], "formation_energy_with_fermi_level_at_valence_band_top_eV": {"+2": 1.82, "+1": 2.44, "0": 3.54, "-1": 7.16, "-2": 9.46}, "formation_energy_with_fermi_level_in_mid_gap_eV": 3.24, "growth_for_these_energies": {"favours_the_defect": "most", "chemical_potentials_from_elements_at_0_K_eV": {"O": -1.1}, "in_equilibrium_with": ["O₂ gas at 1000 K and 1 bar"]}, "opposite_growth": {"chemical_potentials_from_elements_at_0_K_eV": {"O": -2.78}, "in_equilibrium_with": ["elemental Ge", "solid HfO₂ from the Materials Project"], "adds_to_formation_energy_eV": 1.68}, "unpaired_electrons": {"+2": 0, "+1": 1, "0": 0, "-2": 0}, "capture_of_a_carrier": {"charge_before": 1, "captures": "electron", "zero_phonon_line_eV": 5.11, "relaxation_energy_eV": null, "mean_phonon_energy_meV": null, "huang_rhys_factor": null, "classical_barrier_to_nonradiative_capture_eV": null, "emission_peak_if_radiative_eV": null, "emission_width_at_300_K_eV": null}}, "ground_state": {"method": "r²SCAN", "program": "our DFT code", "energy_above_hull_meV_per_atom": 0, "magnetic_order": "none"}, "notes_on_the_results": {"notes": ["Aligned by the mean electrostatic potential, HSE06's valence-band top lies 0.79 eV below r²SCAN's, and its conduction-band bottom 0.44 eV above r²SCAN's, whose gap is 4.99 eV with the supercell's settings. These values leave out spin–orbit coupling, which hardly changes the ground state's gap. Unless it is said below, a deep level stays put while those edges move, so its depth changes by that edge's shift.", "The formation energies and levels are from single points in our DFT code with r²SCAN, at the same k-point, on the structures that VASP relaxed: the perfect cell's and the defect's at charges of +2, +1, 0, −1 and −2. The elements' energies are our DFT code's too, as the chemical potentials are. The structures, the spins, the orbitals that decide which states count, the changes in the larger supercell and the relaxation that follows a capture are VASP's. So are r²SCAN's own gap and band edges above, and the energy by which the perfect crystal traps a carrier, which therefore compares only roughly with the energies here.", "With r²SCAN, VASP also relaxed the states that are stable or nearly so in a larger supercell, of 192 atoms whose images lie 13.7 Å apart, and corrected them likewise. That changed their energies by +0.08 eV at +2, −0.01 eV at +1, −0.06 eV at 0, −0.03 eV at −1 and −0.04 eV at −2. The results include those changes, while the structures, the relaxation that follows a capture and any other state's energy are the first cell's. Counting from the valence-band top, the first cell alone gave (+2/+1) at 0.71 eV; (+1/0) at 1.15 eV; (0/−2) at 2.95 eV.", "The level (0/−2) takes more than one electron at once (negative U), and there the charge −1 lies 0.66 eV higher.", "At a charge of −2, it has 2 Ge at 1.91 Å, 3 O at 2.27 to 2.31 Å and 2 Hf at 2.31 to 2.50 Å. At a charge of 0, it has 1 O at 1.46 Å, and one O atom has moved 0.9 Å away from it. At a charge of +1, with one unpaired electron and 76% of the atoms' spin on three O, it has 1 O at 1.38 Å, and one O atom has moved 0.7 Å away from it. At a charge of +2, it has 2 O at 1.41 to 1.58 Å.", "From its element at 0 K, whatever else that would form, it costs 1.10 eV less.", "At a charge of +1 the defect can capture an electron from the conduction-band bottom, which frees 5.11 eV. The energy that the atoms then give to phonons is too sensitive to the small forces that were left on the initial structure, so it isn't given, and nor is what follows from it. Any error in HSE06's gap passes into these energies. The electron is taken from its band's edge, though by this method it first traps itself in this crystal, by 0.56 eV, which would lower the zero-phonon line by as much.", "O₂ is taken as no richer than at 1000 K and 1 bar, and all else is at 0 K. With the Fermi level less than 1.48 eV below the conduction-band bottom its energy is below zero, so it would form until it had pushed the Fermi level back.", "The level (+2/+1) lies inside r²SCAN's own valence band, and would leave the gap if it moved with that edge to HSE06's. By this method, the last hole at a charge of +2 is bound hardly more deeply, if at all, than one that traps itself in the perfect crystal, which gains 0.50 eV with its self-interaction avoided. So it may belong or pass to the host, and that charge may not be stable. Each charge's spin was chosen at a k-point that splits degenerate levels, and in PBEsol unless another came close there, so a higher one may be the true one. Only its likeliest places were calculated, so a lower one may have been missed. Only the nearest neighbours are listed, so longer bonds may be left out. HSE06 often makes so wide a gap too narrow, by a few tenths of an eV or, in the widest, by over 2 eV, so levels may lie further from one edge or both than is given, and one just inside the true gap may be missed. The edges' error also passes into the formation energies of charged states, and of those with a shallow or localised carrier."]}, "run_times": {"this_property": ["Our DFT code, r²SCAN single point, 7 runs: from 5 s (12 atoms, 75 k-points) to 2.0 min (97 atoms, 1 k-point, spin-polarised, charged cell) on 4 vCPUs (Intel Xeon), summing to 6.5 min.", "Our DFT code, HSE06 single point with band energies (12 atoms, 4×4×4 k-mesh, bands at 2 k-points): 31 s on 16 vCPUs (AMD EPYC).", "Our DFT code, r²SCAN single point with band energies (12 atoms, 147 k-points, bands at 4 k-points): 5 s on 4 vCPUs (Intel Xeon 6975P-C).", "Our DFT code, r²SCAN DFPT Γ-point phonons, permittivity and Born charges with their ground state (12 atoms, 75 k-points, further k-points of its own for the field's response): 48 s on 4 vCPUs (Intel Xeon 6975P-C).", "pydefect, finite-size charge corrections, 25 runs: 2 to 4 s each on 4 vCPUs, summing to 75 s.", "Its runs, timed or not, include those on the perfect crystal, and any on an element, but not those behind its hull of competing phases."]}}